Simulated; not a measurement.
{"formula": "Y2Se3", "space_group": "Fddd", "property": "Seebeck coefficient against doping and temperature", "of": {"carriers": "electrons"}, "method": {"name": "Boltzmann equation at a constant relaxation time, on HSE06's bands with spin–orbit coupling, as our own script fitted them to its levels and r²SCAN's", "program": "The DFT code and BoltzTraP2 26.3.1", "known_error": "In our only tests with gaps over 1 eV in r²SCAN, on three oxides and TiCoSb, whose gaps reach 2.2 eV, it fell short of all 14 measured coefficients, typically by a third. Our checks add no k-points between the lines that a note describes, so a value can occasionally be off by several times what they show, above all where many bands cross near an edge, as in a supercell."}, "notes": ["Each mass is that of one parabolic band with as many electrons and the same conductivity or Seebeck coefficient.", "The values without an axis are for grains of all orientations side by side.", "While one sign of carrier conducts, the coefficient depends on how the relaxation time changes with energy, and not on its length. The second set of values has scattering in proportion to the density of states, which in doped crystals missed measurements by more, nearly always falling short, and sometimes had the wrong sign.", "The highest power factor is sought among the dopings of 10¹⁷ to 10²¹ per cm³ that give the coefficient the carriers' own sign, and leave the Fermi level within 0.5 eV of the gap.", "Doping only moves the Fermi level in the static crystal's bands, which is crude at 10²¹ per cm³. Phonon drag and polarons are left out, and whether the crystal can be so doped or so heated isn't calculated.", "The remaining notes are on the crystal's structure and ground state.", "The gap in r²SCAN+rVV10 is typically 20 to 30% too narrow, by our tests."], "structure": {"origin_choice": 2, "cell": {"a": 8.176, "b": 11.46, "c": 24.404}, "sites": [["Y", "16g", 0.125, 0.125, 0.0409], ["Y", "16g", 0.125, 0.125, 0.3779], ["Se", "16e", 0.368, 0.125, 0.125], ["Se", "32h", 0.1178, 0.3729, 0.2063]], "relaxed_in": "r²SCAN+rVV10", "starting_structure": "a calculated one from the Materials Project"}, "values": {"net_doping_per_cm3": [1e+18, 1e+19, 1e+20, 1e+21], "seebeck_coefficient_microvolt_per_K": {"300 K": [-485, -292, -124, -28], "600 K": [-583, -386, -198, -58], "900 K": [-636, -438, -245, -86]}, "seebeck_coefficient_with_scattering_by_density_of_states_microvolt_per_K": {"300 K": [-423, -231, -83, -13], "600 K": [-523, -327, -148, -30], "900 K": [-580, -383, -194, -48]}, "seebeck_coefficient_by_axis_microvolt_per_K": {"a": {"300 K": [-494, -300, -130, -31], "600 K": [-592, -394, -205, -62], "900 K": [-645, -447, -253, -89]}, "b": {"300 K": [-476, -282, -118, -23], "600 K": [-575, -378, -193, -52], "900 K": [-630, -432, -240, -80]}, "c": {"300 K": [-490, -296, -126, -29], "600 K": [-582, -385, -195, -60], "900 K": [-633, -435, -242, -88]}}, "conductivity_over_relaxation_time_1e18_per_ohm_m_s": {"300 K": [0.071, 0.7, 6.9, 54], "600 K": [0.067, 0.67, 6.5, 54], "900 K": [0.063, 0.63, 6.2, 52]}, "conductivity_over_relaxation_time_by_axis_1e18_per_ohm_m_s": {"a": {"300 K": [0.065, 0.65, 6.7, 61], "600 K": [0.066, 0.66, 6.6, 60], "900 K": [0.065, 0.65, 6.4, 59]}, "b": {"300 K": [0.086, 0.85, 7.7, 58], "600 K": [0.076, 0.75, 7.2, 56], "900 K": [0.069, 0.69, 6.7, 54]}, "c": {"300 K": [0.061, 0.62, 6.2, 44], "600 K": [0.059, 0.59, 5.8, 45], "900 K": [0.055, 0.55, 5.4, 44]}}, "undoped_seebeck_coefficient_microvolt_per_K": {"900 K": -406}, "undoped_seebeck_coefficient_with_scattering_by_density_of_states_microvolt_per_K": {"900 K": -416}, "undoped_seebeck_coefficient_by_axis_microvolt_per_K": {"a": {"900 K": -435}, "b": {"900 K": -421}, "c": {"900 K": -356}}, "undoped_conductivity_over_relaxation_time_1e18_per_ohm_m_s": {"900 K": 5.2e-05}, "undoped_conductivity_over_relaxation_time_by_axis_1e18_per_ohm_m_s": {"a": {"900 K": 5.2e-05}, "b": {"900 K": 5.6e-05}, "c": {"900 K": 4.7e-05}}, "undoped_carriers_of_each_sign_per_cm3": {"900 K": 540000000000000.0}, "fermi_level_above_the_conduction_band_bottom_eV": {"300 K": [-0.08, -0.01, 0.08, 0.33], "600 K": [-0.22, -0.09, 0.05, 0.33], "900 K": [-0.38, -0.2, 0.0, 0.31]}, "conductivity_mass_in_electron_masses": {"300 K": [0.4, 0.4, 0.41, 0.52], "600 K": [0.42, 0.42, 0.43, 0.53], "900 K": [0.45, 0.45, 0.46, 0.54]}, "seebeck_mass_in_electron_masses": {"300 K": [0.94, 0.95, 1.0, 0.93], "600 K": [1.0, 1.0, 1.0, 0.98], "900 K": [1.0, 1.0, 1.0, 1.0]}, "highest_power_factor_over_relaxation_time_1e10_W_per_m_K2_s": {"300 K": 11, "600 K": 28, "900 K": 46}, "doping_at_that_power_factor_per_cm3": {"300 K": 1e+20, "600 K": 2e+20, "900 K": 3e+20}, "seebeck_coefficient_at_that_power_factor_microvolt_per_K": {"300 K": -122, "600 K": -145, "900 K": -151}, "gap_of_these_bands_eV": 1.93}, "ground_state": {"method": "r²SCAN+rVV10", "program": "dft", "energy_above_hull_meV_per_atom": 0, "magnetic_order": "none"}, "notes_on_the_results": {"notes": ["The bands are r²SCAN's, corrected by a fit to HSE06's own levels at 34 k-points. Near the edges the fit misses a point that is left out of it by about 1 meV, on average.", "The bands have a gap of 1.93 eV, against a gap of 1.54 eV in r²SCAN with spin–orbit coupling.", "The sums count the calculated bands' states within 1.2 eV of the band edges, with BoltzTraP2's limit on the Fermi function's argument (fd._FD_XMAX) set to 60. For the second set, our script finds the mean squared velocity at each energy in bins of 0.005 meV, on up to eight randomly shifted k-meshes.", "BoltzTraP2 interpolated the bands from 846 k-points that symmetry leaves distinct, and misses further points near the edges by about 1 meV. The crystal's lattice planes lie up to 12.2 Å apart, so each k-point near a band edge was put on a line of 16 across the zone, at right angles to those planes. As a check, the sums were repeated with lines of half as many, and with a Fourier series that is smoother from one line to the next, each time with other random shifts. That changes the given tables of Seebeck coefficients and conductivities by 2% or less, with a coefficient's size taken as at least 86 μV/K and at most 500.", "The undoped values hang on the gap, and the coefficient above all on the assumption that electrons and holes have the same relaxation time. At 900 K they hold only for a perfect crystal, since a real one's defects can outnumber so few carriers. At 300 and 600 K so few carriers cross the gap that they aren't given."]}, "run_times": {"this_property": ["r²SCAN single point (20 atoms, 25 k-points): 19 s on 4 vCPUs (AMD EPYC).", "r²SCAN single point (20 atoms, 96 k-points): 13 s on 16 vCPUs (AMD EPYC).", "r²SCAN single point with band energies (20 atoms, 25 k-points, bands at 33 k-points): 14 s on 16 vCPUs (AMD EPYC).", "r²SCAN single point with band energies (20 atoms, 25 k-points, bands at 8 k-points): 22 s on 4 vCPUs (AMD EPYC).", "r²SCAN+SOC single point with band energies, 19 runs (20 atoms, 25 k-points): from 26 s (bands at 4 k-points) to 6.1 min (bands at 53 k-points) on 16 vCPUs, summing to 43 min.", "Gaussian-process model of a hybrid's correction to the bands, 3 runs: 1 to 2 s each on 4 vCPUs (Intel Xeon), summing to 5 s.", "HSE06+SOC single point with band energies, 5 runs (20 atoms, 9 k-points, bands at 6 k-points, light settings): 3.2 to 3.6 min each on 32 vCPUs, summing to 17 min.", "BoltzTraP2, band interpolation and Boltzmann transport, 3 runs (20 atoms, 14 bands): from 13 s (446 irreducible k-points) to 15 s (846 irreducible k-points) on 4 vCPUs (AMD EPYC), summing to 41 s.", "Together these used 21 vCPU-hours."]}}